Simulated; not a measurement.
{"formula": "Pd5Cu4Au4", "space_group": "I4/m", "property": "electric field gradients and quadrupole couplings", "method": {"name": "r²SCAN", "program": "our DFT code", "known_error": "These runs use's own PAW data, which differ from the ground state's."}, "notes": ["The gradients are for atoms at rest. Vzz is the tensor's principal value of largest size. A coupling is the size of eQVzz/h, for the isotope's tabulated quadrupole moment Q (Stone, IAEA, INDC(NDS)-0833, 2021). A site's number counts its element's sites in the structure's order.", "Spin–orbit coupling is left out, which can move the gradients at and beside Au. In our tests it moved some heavy elements' by next to nothing, and Bi's in Bi₂Se₃ by over half."], "caution": "Some of these results are doubtful; see the notes after them.", "values": {"sites": {"Pd1": {"Vzz_1e21_V_per_m2": -1.6, "asymmetry": 0.0, "isotope": "105Pd", "quadrupole_coupling_size_MHz": 25.5, "highest_NQR_line_MHz": 7.66}, "Pd2": {"Vzz_1e21_V_per_m2": -1.49, "asymmetry": 0.33, "isotope": "105Pd", "quadrupole_coupling_size_MHz": 23.8, "highest_NQR_line_MHz": 6.99}, "Cu": {"Vzz_1e21_V_per_m2": -0.69, "asymmetry": 0.99, "isotope": "63Cu", "quadrupole_coupling_size_MHz": 3.65, "highest_NQR_line_MHz": 2.1}, "Au": {"Vzz_1e21_V_per_m2": 5.67, "asymmetry": 0.55, "Vzz_axis": "at right angles to c", "isotope": "197Au", "quadrupole_coupling_size_MHz": 75.0, "highest_NQR_line_MHz": 39.3}}}, "structure": {"cell": {"a": 9.779, "c": 4.005}, "sites": [["Pd", "2a", 0, 0, 0], ["Pd", "8h", 0.3122, 0.4403, 0], ["Cu", "8h", 0.1401, 0.2275, 0], ["Au", "8h", 0.0938, 0.6203, 0]], "relaxed_in": "r²SCAN", "starting_structure": "a calculated one from the Alexandria database"}, "ground_state": {"method": "r²SCAN", "program": "our DFT code", "energy_above_hull_meV_per_atom": 38, "magnetic_order": "none"}, "notes_on_the_results": {"notes": ["By Löwdin's projections in our DFT code, Au's d orbitals hold 9.76 electrons, and dxy + dx²−y² − (dxz + dyz)/2 − dz² is −0.01, with z along the axis of Vzz. These counts move charge from anions to cations, so they compare only between sites with like neighbours, and to about 0.03 electron. A positive imbalance makes Vzz more positive, but uneven p orbitals, which aren't counted, often outweigh it.", "The gradient at Pd1 and Pd2 is what is left of large parts that cancel. In our repeats of gradients over 0.3 × 10²¹ V/m² that passed our other checks, our DFT code's and VASP's sizes differed by over a quarter at 3 of 36 sites of Pd.", "The gradient at Au is less sure than the known error says. Those of linear gold(I) were 11 to 38% too small, and those of square-planar gold(III) up to 1.9 mm/s off, most of all where the measured one is near zero.", "At Pd1, Pd2 and Cu, a coarser mesh of k-points may change the gradient by up to a quarter, or by 0.04 × 10²¹ V/m² where it is small.", "Where the asymmetry is near 1, Vzz's sign and axis say little."]}, "run_times": {"this_property": ["Our DFT code, r²SCAN single point with electric field gradients (13 atoms, 1,029 k-points): 2.3 min on 4 vCPUs (Intel Xeon).", "Our DFT code, r²SCAN single point with electric field gradients on a coarser k-mesh as a check (13 atoms, 648 k-points): 94 s on 4 vCPUs (Intel Xeon).", "Our DFT code, r²SCAN single point (13 atoms, 648 k-points): 37 s on 16 vCPUs (Intel Xeon).", "Together these used 25 vCPU-minutes."]}}